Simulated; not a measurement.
{"formula": "CaSiO3", "space_group": "P-1", "property": "point defect", "of": {"defect": "O vacancy", "site": ["O", "2i", 0.4124, 0.3836, 0.4058]}, "method": {"name": "r²SCAN supercell at one k-point, searched from several starting structures in PBEsol, corrected for its size, and set against HSE06's band edges, with the energies of the states that are stable or nearly so from a larger supercell of 180 atoms", "program": "VASP 6.6.1, with our DFT code for the band edges and the permittivity, and pydefect 0.10.1 for the correction", "known_error": "Seven anion vacancies' levels were 0.6 eV from measured ones on average; formation energies were 0.5 eV off for Schottky and Frenkel pairs, nearly all in halides, and a like calculation of neutral oxygen vacancies was 0.8 eV off; those tests had no larger supercell."}, "notes": ["The remaining notes are on the crystal's structure and ground state.", "A real form can lie above another if it is made at high pressure or temperature. DFT can also misrank two forms, as r²SCAN puts rutile above anatase, and hcp Co above bcc.", "The gap in r²SCAN is typically 20 to 30% too narrow, by our tests."], "caution": "Some of these results are doubtful; see the notes after them.", "structure": {"cell": {"a": 6.654, "b": 6.696, "c": 9.274, "alpha": 69.76, "beta": 83.46, "gamma": 75.98}, "sites": [["Ca", "2i", 0.074, 0.4217, 0.3353], ["Ca", "2i", 0.2378, 0.2553, 0.0006], ["Ca", "2i", 0.4098, 0.768, 0.3525], ["Si", "2i", 0.0432, 0.0218, 0.6986], ["Si", "2i", 0.2704, 0.7737, 0.9844], ["Si", "2i", 0.3929, 0.6609, 0.7063], ["O", "2i", 0.0428, 0.7306, 0.4037], ["O", "2i", 0.1282, 0.6002, 0.0602], ["O", "2i", 0.1367, 0.0044, 0.8627], ["O", "2i", 0.1394, 0.1107, 0.2641], ["O", "2i", 0.2454, 0.9011, 0.6133], ["O", "2i", 0.2677, 0.471, 0.7432], ["O", "2i", 0.3858, 0.8434, 0.0947], ["O", "2i", 0.4124, 0.3836, 0.4058], ["O", "2i", 0.4537, 0.6899, 0.8648]], "relaxed_in": "r²SCAN", "starting_structure": "a measured one from the Crystallography Open Database"}, "values": {"host_band_gap_eV": 6.59, "stable_charges": [2, 0], "further_charges_may_be_stable": true, "transition_levels": [{"charges": "+2/0", "above_valence_band_eV": 3.2, "below_conduction_band_eV": 3.39}], "formation_energy_with_fermi_level_at_valence_band_top_eV": {"+2": -5.09, "+1": -1.78, "0": 1.31}, "formation_energy_with_fermi_level_in_mid_gap_eV": 1.31, "growth_for_these_energies": {"favours_the_defect": "most", "chemical_potentials_from_elements_at_0_K_eV": {"O": -4.63}, "in_equilibrium_with": ["elemental Si", "solid Ca₃Si₂O₇ from the Materials Project"]}, "opposite_growth": {"chemical_potentials_from_elements_at_0_K_eV": {"O": -1.1}, "in_equilibrium_with": ["O₂ gas at 1000 K and 1 bar"], "adds_to_formation_energy_eV": 3.53}, "capture_of_a_carrier": {"charge_before": 1, "captures": "hole", "zero_phonon_line_eV": 3.32, "relaxation_energy_eV": 3.02, "mean_phonon_energy_meV": null, "huang_rhys_factor": null, "classical_barrier_to_nonradiative_capture_eV": null, "emission_peak_if_radiative_eV": null, "emission_width_at_300_K_eV": null}}, "ground_state": {"method": "r²SCAN", "program": "our DFT code", "energy_above_hull_meV_per_atom": 14, "magnetic_order": "none"}, "notes_on_the_results": {"notes": ["Charges from +2 to 0 were calculated, in a supercell of 90 atoms whose images lie 10.5 Å apart. There, at one mean-value k-point, away from Γ, VASP relaxed 20 defect structures with PBEsol, and then, with r²SCAN, the best at each charge that the defect held. A relaxation stops, often at its first step in the second functional, once it is predicted to gain under 4 meV more in the first or 8 meV in the second, and that gain is counted. One that runs out of steps may have up to 50 meV left. The size correction (after Kumagai and Oba) uses a static permittivity of 7.9 to 9.8 by axis. Each of three sites of O had its own search through the charges. The numbers here are for the site O8, on which the defect costs least in r²SCAN, to within 0.1 eV, in mid-gap. Of the nine sites that O has, only three were calculated.", "Aligned by the mean electrostatic potential, HSE06's valence-band top lies 0.81 eV below r²SCAN's, and its conduction-band bottom 0.24 eV above r²SCAN's, whose gap is 5.55 eV with the supercell's settings. Unless it is said below, a deep level stays put while those edges move, so its depth changes by that edge's shift.", "With r²SCAN, VASP also relaxed the states that are stable or nearly so in a larger supercell, of 180 atoms whose images lie 13.3 Å apart, and corrected them likewise. That changed their energies by −0.07 eV at +2, −0.04 eV at +1 and 0.00 eV at 0. The results include those changes, while the structures, the relaxation that follows a capture and any other state's energy are the first cell's. Counting from the valence-band top, the first cell alone gave (+2/0) at 3.16 eV.", "The level (+2/0) takes more than one electron at once (negative U), and there the charge +1 lies 0.11 eV higher.", "At a charge of +2, one O atom nearby moves 2.3 Å, into the empty site (so that the vacancy is then on that atom's site), and then has 1 Si at 1.57 Å and 1 Ca at 2.40 Å, while 2 other O atoms move 1.3 to 1.8 Å. At a charge of 0, one O atom nearby moves 2.4 Å, into the empty site (so that the vacancy is then on that atom's site), and then has 1 Si at 1.64 Å and 3 Ca at 2.37 to 2.41 Å.", "At a charge of +1 the defect can capture a hole from the valence-band top, which frees 3.32 eV. The atoms then rearrange, by 10.7 amu^½ Å in mass-weighted distance, and give 3.02 eV to phonons, so the emission peaks at 0.29 eV. Of that relaxation, 0.42 eV is the correction for the cell's size, mostly for the ions' polarisation beyond it. The motion and its forces are only those within the cell. An atom moves by 1.5 Å or more, so that distance is too long if a like site lies nearer. By the forces that set off that motion, the phonons' mean energy is 39 meV, and so the Huang–Rhys factor is 78. That makes the band 0.80 eV wide at half its height in the cold, and 1.01 eV at 300 K. The two states' parabolas cross 0.01 eV up, which is the classical barrier to capture without light. Any error in HSE06's gap passes into these energies. This capture is at the level (+2/+1), 3.32 eV above the valence-band top and 3.28 eV below the conduction-band bottom. That isn't among the levels above, since the state at a charge of +1 misses being stable by 0.11 eV where it comes nearest. In that state, with one unpaired electron and 58% of the atoms' spin on one Si and one O, one O atom nearby moves 2.5 Å, into the empty site (so that the vacancy is then on that atom's site), and then has 1 Si at 1.59 Å. One pair of parabolas doesn't describe so long a move, so the phonons' energy, the Huang–Rhys factor and the barrier can't be trusted. By these energies so much of what the capture frees goes to phonons that it would hardly give light, so its peak and width are only for information. The hole is taken from its band's edge, though by this method it first traps itself in this crystal, by 0.97 eV, which would lower the zero-phonon line by as much. In our tests in GaN, this method's emission peaks were 0.15 to 0.9 eV too low.", "No run was made at a negative charge, since the search stops where PBEsol shows no level of the defect's own for more electrons, so such a state isn't ruled out.", "The levels on the other sites are only for information, and are from r²SCAN's energies in the first supercell, counted from HSE06's valence-band top. On O2 it costs 0.03 eV more in mid-gap, and has (+2/0) at 3.20 eV. On O9 it costs 0.08 eV less in mid-gap, and has (+2/0) at 2.46 eV. Another site is within 0.1 eV of the cheapest somewhere in the gap, and its donor and deepest levels may differ from the reported site's by over 0.25 eV, so the real crystal may have both sites' levels.", "O₂ is taken as no richer than at 1000 K and 1 bar, and all else is at 0 K. With the Fermi level less than 2.55 eV above the valence-band top its energy is below zero, so it would form until it had pushed the Fermi level back.", "At a charge of +2 and 0 the vacancy has moved from the site that is named to a neighbouring one, which may be of another kind. Only the nearest neighbours are listed, so longer bonds may be left out. An element's sites are numbered in the order in which the structure lists them. HSE06 often makes so wide a gap too narrow, by a few tenths of an eV or, in the widest, by over 2 eV, so levels may lie further from one edge or both than is given, and one just inside the true gap may be missed. The edges' error also passes into the formation energies of charged states, and of those with a shallow or localised carrier.", "The remaining notes are on the crystal's structure and ground state.", "The crystal lies 14 meV per atom above another structure of this formula, a measured one (COD 9005777) in space group P-1 too but with its atoms arranged differently."]}, "run_times": {"this_property": ["Our DFT code, r²SCAN single point (30 atoms, 32 k-points): 10 s on 16 vCPUs (AMD EPYC).", "Our DFT code, HSE06 single point with band energies (30 atoms, 18 k-points, bands at 6 k-points): 2.8 min on 16 vCPUs (AMD EPYC).", "Our DFT code, r²SCAN single point with band energies (30 atoms, 60 k-points, bands at 4 k-points): 13 s on 16 vCPUs (AMD EPYC).", "Our DFT code, r²SCAN DFPT Γ-point phonons, permittivity and Born charges with their ground state (30 atoms, 32 k-points, further k-points of its own for the field's response): 1.9 min on 16 vCPUs (AMD EPYC).", "pydefect, finite-size charge corrections, 22 runs: 2 to 3 s each on 4 vCPUs, summing to 54 s.", "Its runs, timed or not, include those on the perfect crystal, and any on an element, but not those behind its hull of competing phases."]}}